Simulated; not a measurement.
{"formula": "Ba3Sc2S6", "space_group": "I4/mmm", "property": "Seebeck coefficient against doping and temperature", "of": {"carriers": "electrons"}, "method": {"name": "Boltzmann equation at a constant relaxation time, on HSE06's bands with spin–orbit coupling, as our own script fitted them to its levels and r²SCAN's", "program": "The DFT code and BoltzTraP2 26.3.1", "known_error": "In our only tests with gaps over 1 eV in r²SCAN, on three oxides and TiCoSb, whose gaps reach 2.2 eV, it fell short of all 14 measured coefficients, typically by a third. Our checks add no k-points between the lines that a note describes, so a value can occasionally be off by several times what they show, above all where many bands cross near an edge, as in a supercell."}, "notes": ["Each mass is that of one parabolic band with as many electrons and the same conductivity or Seebeck coefficient.", "While one sign of carrier conducts, the coefficient depends on how the relaxation time changes with energy, and not on its length. The second set of values has scattering in proportion to the density of states, which in doped crystals missed measurements by more, nearly always falling short, and sometimes had the wrong sign.", "The highest power factor is sought among the dopings of 10¹⁷ to 10²¹ per cm³ that give the coefficient the carriers' own sign, and leave the Fermi level within 0.5 eV of the gap.", "Doping only moves the Fermi level in the static crystal's bands, which is crude at 10²¹ per cm³. Phonon drag and polarons are left out, and whether the crystal can be so doped or so heated isn't calculated.", "The remaining notes are on the crystal's structure and ground state.", "The gap in r²SCAN+rVV10 is typically 20 to 30% too narrow, by our tests."], "caution": "Some of these results are doubtful; see the notes after them.", "structure": {"cell": {"a": 4.927, "c": 24.814}, "sites": [["Ba", "2a", 0, 0, 0], ["Ba", "4e", 0, 0, 0.1758], ["Sc", "4e", 0, 0, 0.3971], ["S", "4e", 0, 0, 0.301], ["S", "8g", 0, 0.5, 0.0826]], "relaxed_in": "r²SCAN+rVV10", "starting_structure": "a calculated one from the Alexandria database"}, "values": {"net_doping_per_cm3": [1e+18, 1e+19, 1e+20, 1e+21], "seebeck_coefficient_microvolt_per_K": {"300 K": [-517, -319, -125, -19], "600 K": [-577, -379, -182, -43], "900 K": [-614, -415, -218, -67]}, "seebeck_coefficient_with_scattering_by_density_of_states_microvolt_per_K": {"300 K": [-516, -317, -123, -7], "600 K": [-574, -376, -178, -17], "900 K": [-607, -409, -210, -31]}, "seebeck_coefficient_by_axis_microvolt_per_K": {"a": {"300 K": [-517, -319, -124, -19], "600 K": [-577, -379, -182, -43], "900 K": [-614, -415, -218, -67]}, "c": {"300 K": [null, null, null, null], "600 K": [null, null, null, null], "900 K": [null, null, null, null]}}, "conductivity_over_relaxation_time_1e18_per_ohm_m_s": {"300 K": [0.029, 0.29, 2.9, 26], "600 K": [0.029, 0.29, 2.9, 27], "900 K": [0.029, 0.29, 2.8, 27]}, "conductivity_over_relaxation_time_by_axis_1e18_per_ohm_m_s": {"a": {"300 K": [0.044, 0.44, 4.4, 39], "600 K": [0.043, 0.43, 4.3, 40], "900 K": [0.043, 0.43, 4.2, 40]}, "c": {"300 K": [null, null, null, null], "600 K": [null, null, null, null], "900 K": [null, null, null, null]}}, "undoped_seebeck_coefficient_microvolt_per_K": {"900 K": 193}, "undoped_seebeck_coefficient_with_scattering_by_density_of_states_microvolt_per_K": {"900 K": 287}, "undoped_seebeck_coefficient_by_axis_microvolt_per_K": {"a": {"900 K": 195}, "c": {"900 K": null}}, "undoped_conductivity_over_relaxation_time_1e18_per_ohm_m_s": {"900 K": 3.7e-05}, "undoped_conductivity_over_relaxation_time_by_axis_1e18_per_ohm_m_s": {"a": {"900 K": 5.5e-05}, "c": {"900 K": null}}, "undoped_carriers_of_each_sign_per_cm3": {"900 K": 540000000000000.0}, "fermi_level_above_the_conduction_band_bottom_eV": {"300 K": [-0.1, -0.04, 0.04, 0.44], "600 K": [-0.24, -0.12, 0.02, 0.43], "900 K": [-0.4, -0.22, -0.02, 0.42]}, "conductivity_mass_in_electron_masses": {"300 K": [0.96, 0.96, 0.97, 1.1], "600 K": [0.97, 0.97, 0.98, 1.1], "900 K": [0.99, 0.99, 0.99, 1.0]}, "seebeck_mass_in_electron_masses": {"300 K": [1.2, 1.2, 1.0, 0.63], "600 K": [0.96, 0.95, 0.88, 0.73], "900 K": [0.85, 0.84, 0.8, 0.77]}, "highest_power_factor_over_relaxation_time_1e10_W_per_m_K2_s": {"300 K": 4.9, "600 K": 9.6, "900 K": 14}, "doping_at_that_power_factor_per_cm3": {"300 K": 6e+19, "600 K": 1e+20, "900 K": 2e+20}, "seebeck_coefficient_at_that_power_factor_microvolt_per_K": {"300 K": -168, "600 K": -169, "900 K": -167}, "gap_of_these_bands_eV": 1.94}, "ground_state": {"method": "r²SCAN+rVV10", "program": "dft", "energy_above_hull_meV_per_atom": 55, "magnetic_order": "none"}, "notes_on_the_results": {"notes": ["The bands are r²SCAN's, corrected by a fit to HSE06's own levels at 36 k-points. Near the edges the fit misses a point that is left out of it by about 2 meV, on average.", "The bands have a gap of 1.94 eV, against a gap of 1.37 eV in r²SCAN with spin–orbit coupling.", "The sums count the calculated bands' states within 1.2 eV of the band edges, with BoltzTraP2's limit on the Fermi function's argument (fd._FD_XMAX) set to 60. For the second set, our script finds the mean squared velocity at each energy in bins of 0.005 meV, on up to eight randomly shifted k-meshes.", "BoltzTraP2 interpolated the bands from 241 k-points that symmetry leaves distinct, and misses further points near the edges by about 1 meV. The crystal's lattice planes lie up to 12.4 Å apart, so each k-point near a band edge was put on a line of 16 across the zone, at right angles to those planes. As a check, the sums were repeated with lines of half as many, and with a Fourier series that is smoother from one line to the next, each time with other random shifts. That changes the given tables of Seebeck coefficients and conductivities by 4% or less, with a coefficient's size taken as at least 86 μV/K and at most 500. Any that it changes by over 5%, or doesn't give, is null, as is an axis's coefficient wherever its conductivity is. So is any mass or power factor that rests on one, or itself changes by over 10%, or whose best doping isn't settled. The values along an axis are null wherever it conducts under 2% as well as the best, since the fit's errors of a few meV can exceed the bands' own dispersion along it.", "The undoped values hang on the gap, and the coefficient above all on the assumption that electrons and holes have the same relaxation time. At 900 K they hold only for a perfect crystal, since a real one's defects can outnumber so few carriers. At 300 and 600 K so few carriers cross the gap that they aren't given.", "The values without an axis are for grains of all orientations side by side. It can conduct under 5% as well along c as it does at best, so the coefficient there is of little use.", "The remaining notes are on the crystal's structure and ground state.", "The crystal lies 55 meV per atom above another structure of this formula, one from our own calculations in space group R-3c."]}, "run_times": {"this_property": ["r²SCAN single point, 2 runs (11 atoms): 6 s (49 k-points) and 10 s (128 k-points) on 4 vCPUs.", "r²SCAN single point with band energies, 3 runs (11 atoms, 49 k-points): from 8 s (bands at 10 k-points) to 13 s (bands at 49 k-points) on 4 vCPUs, summing to 30 s.", "r²SCAN+SOC single point with band energies, 4 runs (11 atoms, 49 k-points): from 7 s (bands at 6 k-points) to 18 s (bands at 51 k-points) on 16 vCPUs (AMD EPYC), summing to 49 s.", "Gaussian-process model of a hybrid's correction to the bands, 3 runs: 1 to 2 s each on 4 vCPUs (AMD EPYC), summing to 4 s.", "HSE06+SOC single point with band energies, 2 runs (11 atoms, 25 k-points, light settings): 62 s (bands at 12 k-points) and 2.0 min (bands at 18 k-points) on 16 vCPUs (AMD EPYC).", "r²SCAN+SOC single point with band energies, 2 runs (11 atoms, 49 k-points): 30 s (bands at 85 k-points) and 35 s (bands at 84 k-points) on 16 vCPUs (Intel Xeon).", "BoltzTraP2, band interpolation and Boltzmann transport, 3 runs (11 atoms, 6 bands): from 15 s (135 irreducible k-points) to 22 s (241 irreducible k-points) on 4 vCPUs (AMD EPYC), summing to 59 s.", "Together these used 87 vCPU-minutes."]}}